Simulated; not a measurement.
{"formula": "Ti2MnCo", "space_group": "Fm-3m", "property": "altermagnetism and spin splitting", "method": {"name": "r²SCAN", "program": "dft", "known_error": "Its classing of a given order agreed with a second analysis for all 137 antiferromagnets in our tests, so it is as sure as the calculated order and structure."}, "notes": ["The remaining notes are on the crystal's structure and ground state.", "r²SCAN puts the magnetic metals Cr, Fe and Co too low in energy beside many of their compounds, so one that has been made can seem unstable, most of all where that element is among its competing phases.", "r²SCAN can give a metal moments that are too large, or that the real one lacks, and can choose the wrong order."], "values": {"is_altermagnet": false, "largest_spin_moment_within_a_sphere_μB": 0.81}, "structure": {"cell": {"a": 5.908}, "sites": [["Ti", "8c", 0.25, 0.25, 0.25], ["Mn", "4a", 0, 0, 0], ["Co", "4b", 0.5, 0.5, 0.5]], "relaxed_in": "r²SCAN", "starting_structure": "a calculated one from the Open Quantum Materials Database"}, "ground_state": {"method": "r²SCAN", "program": "dft", "energy_above_hull_meV_per_atom": 19, "magnetic_order": "antiferromagnetic"}, "notes_on_the_results": {"notes": ["In the calculated order, spins are opposed in 2/3 of the Co–Co pairs at 4.18 Å and in none at 5.91 Å. The real crystal's pattern can be another.", "It isn't an altermagnet, since a translation takes one spin's atoms to the other's, which makes the two spins' bands the same at every k-point. None of the orders that were searched is one.", "The remaining notes are on the crystal's structure and ground state.", "The crystal lies 19 meV per atom above another structure of this formula, one from OQMD in space group P4/mmm."]}}